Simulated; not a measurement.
{"formula": "La12Al5Sn", "space_group": "Immm", "property": "plasma frequency and Fermi velocity", "method": {"name": "r²SCAN", "program": "The DFT code and BoltzTraP2 26.3.1", "known_error": "In our tests on 28 metals, its plasma frequencies missed the measured ones by 13% in the median and were mostly too high, most of all in the magnets Fe and FeSn, at 1.7 and 2.6 times the measured."}, "notes": ["BoltzTraP2 interpolated the bands from 1166 irreducible k-points. The sums over the Fermi surface are at 300 K, without spin–orbit coupling. The plasma frequency is Drude's, unscreened. All electrons are taken to have one mean free path λ, which isn't calculated. Correlations that make electrons heavier are left out.", "These are the figures of the magnetic order that is given, and can change much with that order."], "caution": "The crystal's structure or ground state is in some doubt; see the notes after the results.", "values": {"plasma_frequency_eV": 1.25, "rms_fermi_velocity_1e5_m_per_s": 1.54, "resistivity_times_mean_free_path_1e-16_ohm_m2": 52.5, "lowest_plasma_frequency_eV": 1.15, "highest_plasma_frequency_eV": 1.32, "resistivity_times_mean_free_path_along_best_axis_1e-16_ohm_m2": 46.0, "resistivity_times_mean_free_path_along_worst_axis_1e-16_ohm_m2": 58.6, "spin_polarisation_of_current_percent": 13}, "structure": {"cell": {"a": 10.253, "b": 10.289, "c": 11.209}, "sites": [["La", "8l", 0, 0.2884, 0.3221], ["La", "8m", 0.1985, 0, 0.2395], ["La", "8n", 0.1796, 0.2703, 0], ["Al", "2a", 0, 0, 0], ["Al", "4e", 0.3645, 0, 0], ["Al", "4j", 0.5, 0, 0.382], ["Sn", "2c", 0.5, 0.5, 0]], "relaxed_in": "r²SCAN", "starting_structure": "a calculated one from the Alexandria database"}, "ground_state": {"method": "r²SCAN", "program": "dft", "energy_above_hull_meV_per_atom": 64, "magnetic_order": "ferromagnetic", "kind_of_order_is_decided_in_this_method": false}, "notes_on_the_results": {"notes": ["The plasma frequency is 1.32 eV along a, 1.28 along c and 1.15 along b, with a root mean square of 1.25.", "The resistivity times λ is 46.0 × 10⁻¹⁶ Ω m² along a, 54.7 along c and 58.6 along b, with a harmonic mean of 52.5.", "The mean plasma frequency is 0.94 eV for the majority spin and 0.83 eV for the minority spin, which add in squares. In these sums the two spins have 0.49 and 0.34 states per eV and atom, with root-mean-square velocities of 1.50 and 1.59 × 10⁵ m/s. With one relaxation time, the current's spin polarisation is 13%, in favour of the majority spin.", "The remaining notes are on the crystal's structure and ground state.", "The magnetic order is undecided, since the lowest states are too close to rank with confidence. DFT often gives a metal weak moments that the real one lacks, so this one's may not be real."]}, "run_times": {"this_property": ["r²SCAN single point with band energies, 10 runs (18 atoms, 192 k-points, spin-polarised): from 76 s (bands at 27 k-points) to 4.4 min (bands at 428 k-points) on 16 vCPUs (AMD EPYC), summing to 31 min.", "BoltzTraP2, band interpolation and Boltzmann transport, 5 runs (18 atoms, 29 bands): from 5 s (64 irreducible k-points) to 18 s (1,166 irreducible k-points) on 4 vCPUs (AMD EPYC), summing to 44 s.", "Together these used 8.2 vCPU-hours."]}}